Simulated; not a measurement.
{"formula": "Co7Ir", "space_group": "Fm-3m", "property": "magnetocrystalline anisotropy and orbital moments", "method": {"name": "r²SCAN with spin–orbit coupling, by second variation with a local stand-in for r²SCAN's exchange–correlation kernel in the spins' response", "program": "dft", "known_error": "We haven't tested its orbital moments against measurements."}, "notes": ["Orbital moments are means over a site's atoms, within atomic spheres, in second variation, and positive where parallel to the atom's spin.", "The finest k-mesh has 432 points, with 62 empty bands and a smearing of 0.1 eV.", "An element's sites are numbered as they come in the structure.", "The remaining notes are on the crystal's structure and ground state.", "r²SCAN puts the magnetic metals Cr, Fe and Co too low in energy beside many of their compounds, so one that has been made can seem unstable, most of all where that element is among its competing phases.", "The magnetic orders were compared without spin–orbit coupling, which is strong on Ir, and can change which is lowest.", "r²SCAN can give a metal moments that are too large, or that the real one lacks, and can choose the wrong order."], "structure": {"cell": {"a": 7.168}, "sites": [["Co", "4a", 0, 0, 0], ["Co", "24d", 0, 0.25, 0.25], ["Ir", "4b", 0.5, 0.5, 0.5]], "relaxed_in": "r²SCAN", "starting_structure": "a calculated one from the Alexandria database"}, "values": {"anisotropy_constant_MJ_per_m3": null, "spin_magnetisation_T": 1.81, "orbital_moments_μB": {"spins along a": {"Co1": 0.07, "Co2": 0.078, "Ir": 0.094}}}, "ground_state": {"method": "r²SCAN", "program": "dft", "energy_above_hull_meV_per_atom": 12, "magnetic_order": "ferromagnetic"}, "notes_on_the_results": {"notes": ["Spin–orbit coupling is added to the collinear state by second variation. In r²SCAN the spin moments within atomic spheres are Co1 2.02, Co2 2.03, Ir 0.80 μB.", "The crystal and its order are cubic, so to second order in the coupling no direction is favoured. The fourth-order constant that is left isn't calculated. In a metal it is usually some hundredths of a MJ/m³, but can be much more where an atom has a large orbital moment."]}, "run_times": {"this_property": ["r²SCAN single point with force-theorem magnetic anisotropy (8 atoms, 432 k-points, spin-polarised): 29 s on 4 vCPUs (AMD EPYC)."]}}